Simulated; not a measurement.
{"layers_of": "P", "formula": "P", "series": "Only the coverage changes.", "face": "θ-CuAl₂(101)", "about": "Part of a network of reactions for the thermal atomic layer deposition of CuAl2 on itself. The slab was cut from the crystal at rev-vdW-DF2's lattice (a = 6.044, c = 4.870 Å), and is 6.3 Å thick, with its lowest 42% of atoms held and Al and Cu outermost. In rev-vdW-DF2 its surface energy is 20% above that of the lowest face that was tried, (001), at chemical potentials midway between those of the film's equilibria with its two neighbouring solids. In rev-vdW-DF2's tests of this slab with Cl, CO and an adatom, a finer k-mesh than the energies' moved an energy of adsorption by up to 0.03 eV (2.5%), a wider cell (where the site was the same) by 0.01 eV (1.1%), and more held layers by 0.11 eV (10.4%), where the percentages are of those energies' mean size. By rev-vdW-DF2's static energies this ending would take up more Al even at the film's Al-poor limit, so a lone fragment here binds to a face that would probably be partly covered. The film is taken to be this form of the crystal, though it may grow in another, or be amorphous.", "method": "Plane-wave PAW DFT in our DFT code. rev-vdW-DF2 made the structures and vibrations, from starts that learned potentials proposed, and r²SCAN+rVV10, optB88-vdW and RPBE are single points on those structures. optB88-vdW is close kin to rev-vdW-DF2, so their agreement shows little. RPBE has no dispersion, so it binds large fragments too weakly, to the slab and to each other. A star marks what is adsorbed. Energies are electronic, with no zero-point energy unless they say so. PET-MAD ran with D3 dispersion. The slab is Al48Cu24, with its lowest 30 atoms held, in a cell of 1.41 nm² by 22.5 Å, with a dipole correction. Its k-mesh is 2×2 shifted for structures and 3×3 shifted for energies, which are extrapolated from a Gaussian smearing of 0.2 eV. Each energy had a search for lower electronic states. rev-vdW-DF2's also tested for a magnet, and the other methods have spin only where it found one. Each layer is the lowest that was found with every copy whole and touching the slab, and with no atom of the slab over about 1.8 Å from its site. It has to repeat with the cell, so an order that doesn't fit is missed. Copies may not come within bonding distance, of about 1.25 single bonds, except by metal, Si or B atoms, or as bare P. Nothing here tests a layer against breaking up, or against a compound of the film.", "known_errors": ["Against 9 binding energies of H, O and small molecules on Ru, Rh and Ir, derived from measurements, the mean absolute error was 0.33 eV (29% of the mean size) in rev-vdW-DF2, 0.49 (43%) in r²SCAN+rVV10, 0.33 (29%) in optB88-vdW and 0.29 (25%) in RPBE. In rev-vdW-DF2, all of them were too strong. RPBE's error is mostly that of NH₃ and two alkanes, which it binds too weakly or not at all. In rev-vdW-DF2, 7 differences between them of over 0.2 eV (0.61 on average) were 25% off, and 100% had the right sign. So rev-vdW-DF2 missed our pass mark (0.2 eV and 25%, with differences under 50% off and 85% right in sign). Trends between faces are barely tested. No measured case had a halogen, a precursor or a large ligand, or was on Mo or a compound.", "Against the 7 densest layers seen in vacuum on Ru and Rh, the mean absolute error was 0.10 of a layer (17% of the mean size) in rev-vdW-DF2, 0.14 (23%) in r²SCAN+rVV10, 0.10 (17%) in optB88-vdW and 0.08 (14%) in RPBE. Ours end where one more molecule binds by under 30 kT, partly at assumed temperatures, and Cl's and Br's were 56% and 31% too dense in rev-vdW-DF2, though slow sticking may limit the measured ones. Against 2 measured falls of binding with coverage on Ru, the mean absolute error was 0.18 eV (41% of the mean size) in rev-vdW-DF2, 0.15 (34%) in r²SCAN+rVV10, 0.18 (40%) in optB88-vdW and 0.07 (16%) in RPBE. So rev-vdW-DF2 met our pass mark (20% in the layers, and 0.2 eV and 50% in the falls). No measured case was of a large ligand, or on Mo or a compound.", "For 42 random fragments and faces, a search twice as long from another seed differed by 0.010 eV a copy on average over 216 counts (4% of their mean change with coverage), and 0.24 at worst, where no atom of the slab had moved by over 0.8 Å. Where one had, it was 0.037 eV a copy on average over 69 counts (11% of their mean change with coverage), and 0.23 at worst.", "In 54 random cases with no spin in the narrower cells, VASP's r²SCAN+rVV10 gave the changes in a copy's mean energy with coverage within 0.011 eV of this program's on average (2.4% of their mean size), and 0.05 eV at worst."], "search": "At each count the learned potential PET-MAD began 64 to 96 relaxations, of ordered and random arrangements and of changes to the lowest. Another learned potential also ranked the lowest, with short anneals. DFT relaxed up to 5 of each count, and a lower one may exist.", "reaction": "PH3(g) → P* + 1.5 H2(g)", "how_to_read": "A further copy's energy is the mean for those added since the row before. Structures have z from the clean slab's highest atom. Only the last listed copy vibrates, with everything else still, and it needn't be a typical one.", "clean_face_in_rev-vdW-DF2": {"sides_Å": [[12.09, 0.0], [-3.02, 11.64]], "repeats_of_its_smallest_cell": 6, "work_function_eV": 4.6, "highest_atoms_Å": "Cu -0.02 5.92 -2.20; Cu 6.03 5.92 -2.20; Cu 3.01 2.04 -2.20; Cu 9.05 2.04 -2.20; Cu 9.05 9.81 -2.20; Cu 3.01 9.81 -2.20; Al 10.03 4.37 -1.84; Al 3.99 4.37 -1.84; Al 0.96 0.49 -1.84; Al 7.01 0.49 -1.84; Al 7.01 8.26 -1.84; Al 0.96 8.26 -1.84; Al 2.02 5.88 -0.70; Al 8.06 5.88 -0.70; Al 5.04 2.00 -0.70; Al 11.09 1.99 -0.70; Al -1.00 9.76 -0.70; Al 5.04 9.76 -0.70; Cu 0.02 4.31 -0.32; Cu 6.06 4.31 -0.31; Cu 3.04 0.43 -0.31; Cu 9.08 0.42 -0.32; Cu 9.08 8.19 -0.32; Cu 3.04 8.19 -0.32; Al 4.68 6.40 0.00; Al -1.36 6.40 0.00; Al 7.71 2.52 0.00; Al 1.66 2.52 0.00; Al 1.66 10.29 0.00; Al 7.71 10.28 0.00"}, "layers": [{"copies": 1, "per_nm²": 0.7, "each_further_copy_eV": {"rev-vdW-DF2": -0.8, "r²SCAN+rVV10": -0.78, "optB88-vdW": -0.75, "RPBE": -0.47, "range": "0.33 eV, 47% of their mean size (0.05 eV without RPBE)", "signs": "agree"}, "in_rev-vdW-DF2": {"copies_by_their_bonds": {"P to 4 Al and 1 Cu": 1}, "bonds_to_the_slab_Å": {"P–Al": "2.42 to 2.56", "P–Cu": "2.46"}, "mean_bader_charge_e": -1.77, "work_function_eV": 4.58, "largest_move_of_a_slab_atom_Å": 0.35, "the_last_copy's_wavenumbers_cm-1": "191 209 246", "structure_Å": "P 0.58 0.63 0.43"}}, {"copies": 3, "per_nm²": 2.1, "each_further_copy_eV": {"rev-vdW-DF2": -1.03, "r²SCAN+rVV10": -1.09, "optB88-vdW": -0.98, "RPBE": -0.68, "range": "0.41 eV, 43% of their mean size (0.11 eV without RPBE)", "signs": "agree"}, "mean_of_all_copies_eV": {"rev-vdW-DF2": -0.95, "r²SCAN+rVV10": -0.99, "optB88-vdW": -0.91, "RPBE": -0.61}, "in_rev-vdW-DF2": {"copies_by_their_bonds": {"P to 4 Al and 1 Cu": 3}, "bonds_to_the_slab_Å": {"P–Al": "2.46 to 2.58", "P–Cu": "2.42 to 2.43"}, "to_the_nearest_other_copy_Å": "4.92", "mean_bader_charge_e": -1.75, "work_function_eV": 4.53, "largest_move_of_a_slab_atom_Å": 0.44, "the_last_copy's_wavenumbers_cm-1": "190 216 235", "structure_Å": "P 9.73 4.56 0.48; P 6.71 0.68 0.48; P 0.66 8.44 0.48"}}, {"copies": 6, "per_nm²": 4.3, "each_further_copy_eV": {"rev-vdW-DF2": -0.92, "r²SCAN+rVV10": -0.98, "optB88-vdW": -0.84, "RPBE": -0.63, "range": "0.35 eV, 42% of their mean size (0.14 eV without RPBE)", "signs": "agree"}, "mean_of_all_copies_eV": {"rev-vdW-DF2": -0.94, "r²SCAN+rVV10": -0.98, "optB88-vdW": -0.87, "RPBE": -0.62}, "in_rev-vdW-DF2": {"copies_by_their_bonds": {"P to 5 Al and 1 Cu": 6}, "bonds_to_the_slab_Å": {"P–Al": "2.48 to 2.97", "P–Cu": "2.41 to 2.45"}, "to_the_nearest_other_copy_Å": "4.79 to 4.89", "mean_bader_charge_e": -1.72, "work_function_eV": 4.48, "largest_move_of_a_slab_atom_Å": 0.46, "the_last_copy's_wavenumbers_cm-1": "167 209 216", "structure_Å": "P 3.71 4.52 0.54; P 6.77 0.63 0.57; P 6.63 8.45 0.56; P 9.75 4.52 0.54; P 0.73 0.63 0.57; P 0.59 8.45 0.56"}}, {"copies": 9, "per_nm²": 6.4, "mean_of_all_copies_eV": {"rev-vdW-DF2": -0.82, "r²SCAN+rVV10": -0.87, "optB88-vdW": -0.79, "RPBE": -0.48}, "in_rev-vdW-DF2": {"copies_by_their_bonds": {"P to 2 Al and 1 Cu": 3, "P to 4 Al and 1 Cu": 2, "P to 3 Al and 1 Cu": 2, "P to 5 Al and 1 Cu": 2}, "bonds_to_the_slab_Å": {"P–Al": "2.33 to 2.97", "P–Cu": "2.34 to 2.77"}, "to_the_nearest_other_copy_Å": "2.26 to 4.29", "contacts_of_bonding_length_between_copies": {"P–P": 2}, "mean_bader_charge_e": -1.44, "work_function_eV": 4.79, "largest_move_of_a_slab_atom_Å": 1.48, "the_last_copy_is_bonded": "P to 2 Al and 1 Cu", "the_last_copy's_wavenumbers_cm-1": "222 239 287", "structure_Å": "P 3.64 4.70 0.53; P 4.78 0.84 1.37; P 6.83 8.22 0.45; P 9.53 4.95 0.61; P 0.68 0.67 0.48; P 0.61 8.44 0.52; P 6.12 10.94 1.68; P 8.77 1.52 1.91; P 0.22 2.69 1.42"}}, {"copies": 12, "per_nm²": 8.5, "mean_of_all_copies_eV": {"rev-vdW-DF2": -0.71, "r²SCAN+rVV10": -0.72, "optB88-vdW": -0.7, "RPBE": -0.34}, "in_rev-vdW-DF2": {"copies_by_their_bonds": {"P to 2 Al and 1 Cu": 6, "P to 5 Al and 1 Cu": 3, "P to 5 Al": 1, "P to 3 Al and 1 Cu": 1, "P to 4 Al and 1 Cu": 1}, "bonds_to_the_slab_Å": {"P–Al": "2.34 to 2.90", "P–Cu": "2.29 to 2.71"}, "to_the_nearest_other_copy_Å": "2.19 to 3.65", "contacts_of_bonding_length_between_copies": {"P–P": 3}, "mean_bader_charge_e": -1.36, "work_function_eV": 4.98, "largest_move_of_a_slab_atom_Å": 1.64, "the_last_copy_is_bonded": "P to 5 Al and 1 Cu", "the_last_copy's_wavenumbers_cm-1": "192 255 290", "structure_Å": "P 0.61 5.79 1.54; P 9.36 4.67 0.61; P 2.77 8.91 1.70; P 0.47 3.59 1.70; P 9.54 1.69 1.97; P 0.72 0.59 0.32; P 6.50 11.14 1.95; P -1.87 8.85 1.61; P 3.76 4.64 0.45; P 6.39 0.59 0.32; P 7.28 4.76 1.53; P 6.50 8.28 0.42"}}, {"copies": 15, "per_nm²": 10.7, "mean_of_all_copies_eV": {"rev-vdW-DF2": -0.64, "r²SCAN+rVV10": -0.63, "optB88-vdW": -0.64, "RPBE": -0.26}, "in_rev-vdW-DF2": {"copies_by_their_bonds": {"P to 2 Al and 1 Cu": 8, "P to 4 Al and 1 Cu": 2, "P to 5 Al and 1 Cu": 2, "P to 3 Al and 1 Cu": 1, "P to 3 Al": 1, "P to 6 Al": 1}, "bonds_to_the_slab_Å": {"P–Al": "2.33 to 2.91", "P–Cu": "2.32 to 2.73"}, "to_the_nearest_other_copy_Å": "2.18 to 3.32", "contacts_of_bonding_length_between_copies": {"P–P": 5}, "mean_bader_charge_e": -1.27, "work_function_eV": 4.89, "largest_move_of_a_slab_atom_Å": 1.7, "the_last_copy_is_bonded": "P to 2 Al and 1 Cu", "the_last_copy's_wavenumbers_cm-1": "229 254 295", "structure_Å": "P 0.22 0.94 0.28; P 6.58 8.23 0.27; P -0.25 5.80 2.15; P 8.57 4.60 0.47; P 6.28 11.01 1.69; P 3.17 9.44 1.87; P 3.59 1.29 1.96; P -0.30 3.62 2.14; P 8.85 1.55 1.77; P 2.71 4.48 0.19; P 4.60 4.53 1.47; P 3.08 7.27 1.79; P -0.26 8.89 0.93; P 5.87 0.26 -0.23; P 9.82 8.84 1.91"}}, {"copies": 18, "per_nm²": 12.8, "mean_of_all_copies_eV": {"rev-vdW-DF2": -0.55, "r²SCAN+rVV10": -0.54, "optB88-vdW": -0.55, "RPBE": -0.17}, "in_rev-vdW-DF2": {"copies_by_their_bonds": {"P to 2 Al and 1 Cu": 10, "P to 4 Al": 2, "P to 5 Al and 1 Cu": 2, "P to 5 Al and 2 Cu": 1, "P to 1 Al": 1, "P to 4 Al and 2 Cu": 1, "P to 1 Al and 1 Cu": 1}, "bonds_to_the_slab_Å": {"P–Al": "2.32 to 2.91", "P–Cu": "2.32 to 2.76"}, "to_the_nearest_other_copy_Å": "2.18 to 3.60", "contacts_of_bonding_length_between_copies": {"P–P": 9}, "copies_under_a_slab_atom": 2, "mean_bader_charge_e": -1.11, "work_function_eV": 4.89, "largest_move_of_a_slab_atom_Å": 1.54, "the_last_copy_is_bonded": "P to 2 Al and 1 Cu", "the_last_copy's_wavenumbers_cm-1": "204 244 309", "structure_Å": "P 2.12 3.87 -0.32; P 3.42 6.63 1.60; P 3.23 1.47 2.02; P 8.72 4.86 0.70; P 6.76 8.29 0.16; P 3.91 8.77 1.99; P 0.04 5.85 2.11; P 8.96 1.68 1.95; P 2.55 11.64 -0.33; P -0.56 3.75 2.32; P 0.46 11.12 3.00; P -0.13 0.76 0.24; P 0.49 8.60 0.42; P 9.53 8.94 2.13; P 5.87 11.15 1.86; P -0.86 10.14 1.51; P 6.70 5.07 1.73; P 5.94 2.99 1.63"}}, {"copies": 21, "per_nm²": 14.9, "mean_of_all_copies_eV": {"rev-vdW-DF2": -0.39, "r²SCAN+rVV10": -0.33, "optB88-vdW": -0.36, "RPBE": -0.01}, "in_rev-vdW-DF2": {"copies_by_their_bonds": {"P to 1 Al and 1 Cu": 6, "P to 5 Al and 1 Cu": 6, "P to 1 Al": 3, "no bond to the slab": 3, "P to 2 Al and 1 Cu": 3}, "bonds_to_the_slab_Å": {"P–Al": "2.35 to 2.83", "P–Cu": "2.42 to 2.55"}, "to_the_nearest_other_copy_Å": "2.14 to 3.15", "contacts_of_bonding_length_between_copies": {"P–P": 15}, "mean_bader_charge_e": -0.81, "work_function_eV": 4.99, "largest_move_of_a_slab_atom_Å": 1.02, "the_last_copy_is_bonded": "P to 1 Al", "the_last_copy's_wavenumbers_cm-1": "218 267 317", "structure_Å": "P 3.98 7.38 2.33; P 0.96 3.49 2.34; P 6.38 3.81 2.35; P 6.15 7.60 2.68; P 0.54 8.43 0.29; P 0.87 5.65 1.81; P 10.16 9.63 1.84; P 0.34 11.57 2.35; P 9.19 11.48 2.68; P 9.94 1.77 1.81; P 6.58 0.67 0.29; P 9.60 4.55 0.29; P 9.41 7.69 2.35; P 3.63 4.48 0.48; P 6.65 8.36 0.48; P 3.90 9.54 1.81; P 4.12 1.87 1.84; P 7.14 5.75 1.84; P 3.14 3.72 2.68; P 0.61 0.60 0.49; P 7.01 11.25 2.34"}}], "denser_layers": "With 24 copies DFT's relaxations left no such layer: one of the slab's atoms left its site (2 starts); a copy rose out of contact with the slab (1 start). So the last row is where the search ended, and a real layer may saturate before or after it.", "lower_structures": ["In rev-vdW-DF2, with 21 in the cell, a start in which a copy rose out of contact with the slab ended 1.10 eV a cell lower, so that layer is at best metastable."], "whether_the_methods_agree_on_further_copies": {"margin_eV": 0.05, "on_each_member's_sign": {"agree": 3, "disagree": 0}, "on_each_pair's_order": {"agree": 3, "disagree": 0}}, "doubts": ["Some of these results are doubtful; see the notes after them."], "notes_on_the_results": {"doubts": ["With 9, 12, 15, 18, 21 in the cell, atoms of the slab move by up to 1.7 Å, which the listed structures don't show. So those energies include a lifting of atoms or a rebuilding of the face, which wasn't searched for itself. They can lie several eV a cell above the lowest, so no further copy's energy is listed between such a row and the next."]}, "run_times": ["a search for a fragment's layers with the learned potential PET-MAD (102 atoms): 4,074 s on 16 vCPUs (Intel Xeon).", "anneals by molecular dynamics, and relaxations with a learned potential, and not DFT, 9 runs (73 to 96 atoms): 79 to 129 s each on one shared H100.", "relaxations with a learned potential, and not DFT, 9 runs (73 to 96 atoms): 1 to 3 s each on one shared H100.", "rev-vdW-DF2 relaxation of a slab in our DFT code, 38 runs (72 to 96 atoms): 38 to 562 s each on 16 vCPUs (AMD EPYC, Intel Xeon).", "rev-vdW-DF2 single point on a slab in our DFT code, with a search for lower electronic states, 10 runs (72 to 93 atoms): 18 to 704 s each on 16 vCPUs (AMD EPYC, Intel Xeon).", "r²SCAN+rVV10 single point on a slab in our DFT code, with a search for lower electronic states, 9 runs (72 to 93 atoms): 121 to 414 s each on 16 vCPUs (AMD EPYC, Intel Xeon).", "optB88-vdW single point on a slab in our DFT code, with a search for lower electronic states, 9 runs (72 to 93 atoms): 28 to 75 s each on 16 vCPUs (AMD EPYC, Intel Xeon).", "RPBE single point on a slab in our DFT code, with a search for lower electronic states, 9 runs (72 to 93 atoms): 21 to 188 s each on 16 vCPUs (AMD EPYC, Intel Xeon).", "rev-vdW-DF2 force constants of an adsorbate by finite differences in our DFT code, 8 runs (73 to 93 atoms): 57 to 237 s each on 16 vCPUs (AMD EPYC, Intel Xeon)."]}